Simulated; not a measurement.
{"formula": "CaMg2Pt", "space_group": "Cmcm", "property": "optical response and colour of a metal", "method": {"name": "r²SCAN", "program": "dft", "known_error": "In our tests on 21 metals, its reflectance near 633 nm missed the measured one by 4 percentage points in the median, but by 19 to 28 in copper, TiN and AuAl₂, and in an earlier test by 38 in VN."}, "notes": ["The spectrum is that of independent particles, without local fields or spin–orbit coupling. The free electrons' damping isn't calculated, but taken as 0.1 eV. The transitions between bands are smeared by 0.1 eV, and their lifetimes, which would smooth peaks and dips, are left out.", "A reflectance is a flat surface's at normal incidence, and the colour is that of its mirror reflection in daylight. They and ε are means over polarisations. The film is free-standing and has that mean ε, and the sunlight is AM1.5G. The sphere is far smaller than the wavelength, and a value for a range is a mean over photon energy. The dip is the lowest clear local minimum from 390 to 750 nm, and its place is only rough.", "The lowest plasmon is taken as the first energy at which ε₁ rises through zero with an ε₂ under 2, or under 5 if that zero is sharp. The strongest peak of energy loss can lie far higher. Over 8 eV ε₁ often grazes zero, so the plasmon can be many eV wide, and another zero could have counted. Its energy hasn't been tested against measurement."], "structure": {"cell": {"a": 4.258, "b": 10.55, "c": 8.072}, "sites": [["Ca", "4c", 0, 0.0564, 0.25], ["Mg", "8f", 0, 0.3404, 0.0591], ["Pt", "4c", 0, 0.768, 0.25]], "relaxed_in": "r²SCAN", "starting_structure": "a calculated one from the Open Quantum Materials Database"}, "values": {"unscreened_plasma_energy_of_free_electrons_eV": 5.01, "least_unscreened_plasma_energy_over_polarisations_eV": 4.3, "polarisation_of_plasmon_and_onset": "along c", "lowest_plasmon_eV": 8.86, "interband_onset_eV": null, "reflectance_percent": {"450 nm": 58, "550 nm": 64, "633 nm": 69, "650 nm": 70}, "permittivity_at_633_nm": {"ε1": -11, "ε2": 10}, "dip_in_reflectance": {"wavelength_nm": 410, "reflectance_percent": 44}, "interband_ε2": {"0.5 eV": 70, "0.75 eV": 40, "1 eV": 25, "1.25 eV": 21, "1.5 eV": 16, "2 eV": 9.6, "3 eV": 5.7, "5 eV": 3.0}, "plasmonic_quality_−ε1/ε2_at_633_nm": 1.0, "colour_CIELAB": {"L*": 84, "a*": 0, "b*": 6, "C*": 6}, "sunlight_absorbed_by_an_opaque_piece_percent": 31, "daylight_through_a_10_nm_film_percent": 39, "width_of_hyperbolic_range_eV": 0.0, "absorption_of_a_small_sphere_in_water_um2_per_um3": {"400 to 700 nm": 32, "700 to 1350 nm": 4.9}, "mean_interband_ε2_from_800_to_2500_nm": 30}, "ground_state": {"method": "r²SCAN", "program": "dft", "energy_above_hull_meV_per_atom": 0, "magnetic_order": "none"}, "notes_on_the_results": {"notes": ["The free electrons' plasma energy is 5.01 eV (4.7 along a, 4.3 along b and 5.9 along c). The plasmon is given for light polarised along c, where the crystal conducts best. With the transitions between bands, the lowest plasmon lies at 8.86 eV, where that polarisation's ε₁ rises through zero and ε₂, with the free electrons' part, is 1.2.", "Up to 8 eV, the mean ε₂ of the transitions between bands has a local peak of 7.0 at 3.2 eV. For light polarised along c, the ε₂ of the transitions between bands is already over 1 at 0.3 eV, the lowest energy that is looked at, so no onset is given. A clear window, in which it stays under 1 just above the plasmon, is looked for only where the plasmon lies under 5 eV.", "At 633 nm, by axis, ε is −11 + 13i along a, −7.6 + 8.6i along b and −13 + 9.2i along c. Depending on the polarisation, it reflects 67% along a, 63% along b and 75% along c, a contrast of 12 points.", "Between 0.5 and 5 eV, a small sphere of it in water absorbs with its most prominent peak at 2.85 eV, where its cross-section for each volume is 57 μm² per μm³ and ε is −3.3 + 4.4i for the polarisation that absorbs most. By 5 eV that cross-section has risen further, to 117. The sphere's plasmon needs ε₁ near −3.5 and a small ε₂.", "From 5.51 eV to 6.13 eV, ε₁ is negative for one polarisation and positive for another. But to count as hyperbolic it has to be larger in size than ε₂ in both, and no such range is 0.05 eV wide. Within that stretch it comes nearest at 5.64 eV, where ε is −0.81 + 3.0i along a, 0.31 + 3.4i along b and −1.2 + 2.5i along c."]}, "run_times": {"this_property": ["r²SCAN single point with independent-particle optics (8 atoms, 320 k-points, 80-point k-mesh for the optics, 122 bands, k·p interpolation between the k-points): 96 s on 4 vCPUs (Intel Xeon)."]}}